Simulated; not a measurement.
{"formula": "YSe", "space_group": "Fm-3m", "property": "electron–phonon coupling and superconductivity", "method": {"name": "Harmonic phonons and their coupling to the electrons by linear response in r²SCAN, without spin–orbit coupling, and then the isotropic Eliashberg equations, with an assumed μ* of 0.13, the conventional value (arXiv:cond-mat/9604124), which we take at the phonons' root mean square energy", "program": "dft", "known_error": "In our tests on 39 superconductors it gave 0.3 to 5.5 times the measured transition temperature, and typically 1.3 times, on 20 its λ was typically 1.5 times the value inferred from experiment, and a few metals that hardly superconduct, or don't, got transitions of up to 12 K."}, "notes": ["The mesh of phonons stands for a supercell 16 Å wide. The electrons' smearing of 0.4 eV, with which the phonons were calculated, can hide a weak charge-density wave. For the sums over the Fermi surface, the phonons and their coupling were interpolated onto a much denser mesh.", "Our own script gets the gap at 0 K, which is Δ and not 2Δ, from the isotropic transition by Mitrović's fit, the coherence length from that gap, and the penetration depth from λ and the plasma energy, as means over directions for a crystal without defects."], "values": {"electron_phonon_coupling_lambda": 0.96, "lambda_by_the_element_that_moves": {"Y": 0.68, "Se": 0.27}, "three_lowest_branches_share_of_lambda_percent": 89, "most_strongly_coupled_share_of_the_zone_that_gives_half_of_lambda_percent": 30, "superconducting_temperature_K": 6.2, "superconducting_temperature_at_other_mu_star_K": {"0.10": 7.5, "0.16": 5.0}, "superconducting_temperature_anisotropic_K": 6.8, "superconducting_temperature_by_mcmillans_formula_K": 6.4, "superconducting_temperature_by_allen_and_dynes_formula_K": 6.7, "superconducting_gap_meV": 1.0, "gap_spread_percent": 68, "london_penetration_depth_nm": 43, "coherence_length_nm": 92, "sommerfeld_coefficient_with_phonon_enhancement_mJ_per_K2_per_mol_of_formula_units": 4.6, "states_of_both_spins_at_fermi_level_per_eV_per_atom": 0.5, "plasma_energy_eV": 6.5, "root_mean_square_fermi_speed_1e6_m_per_s": 0.88, "coupling_weighted_logarithmic_mean_phonon_energy_meV": 10, "coupling_weighted_root_mean_square_phonon_energy_meV": 12, "lambda_times_mean_square_phonon_energy_meV2": 140, "phonon_energy_below_which_half_of_lambda_lies_meV": 9.0, "highest_phonon_energy_meV": 26}, "measured": ["Measured: superconducting temperature 2.5 K (NaCl type).", "Measured: superconducting temperature 4 K (single crystal)."], "structure": {"cell": {"a": 5.76}, "sites": [["Y", "4a", 0, 0, 0], ["Se", "4b", 0.5, 0.5, 0.5]], "relaxed_in": "r²SCAN", "starting_structure": "a measured one from the Crystallography Open Database"}, "ground_state": {"method": "r²SCAN", "program": "dft", "energy_above_hull_meV_per_atom": 0, "magnetic_order": "none"}, "notes_on_the_results": {"notes": ["The anisotropic transition temperature is from equations that let the gap vary over the Fermi surface, and follow the density of states away from the Fermi level. At a quarter of that temperature, the middle 90% of the states at the Fermi level have gaps of 0.61 to 1.33 meV, a spread of 68% of their mean.", "With an eighth of the points on the mesh for the Fermi surface, λ comes out within 1%, and the transition within 0.1 K. The full mesh's density of states is within 3% of the converged one. The phonons' own mesh wasn't refined."]}, "run_times": {"this_property": ["r²SCAN single point (2 atoms, 6×6×6 k-mesh): 4 s on 4 vCPUs (AMD EPYC).", "r²SCAN relaxation, 2 runs (2 atoms): 5 s (12×12×12 k-mesh, 3 steps) and 7 s (16×16×16 k-mesh, 2 steps) on 4 vCPUs (AMD EPYC).", "r²SCAN DFPT electron–phonon coupling with its ground state, Boltzmann resistivity and Eliashberg equations (2 atoms, 12×12×12 k-mesh, 4×4×4 q-mesh, 30×30×30 fine k- and q-mesh): 13 min on 16 vCPUs (AMD EPYC).", "Together these used 3.4 vCPU-hours."]}}